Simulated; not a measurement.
{"formula": "Ba2SeS", "space_group": "I4_1/amd", "property": "large polarons", "method": {"name": "r²SCAN+rVV10, by Fröhlich's model and Feynman's solution of it, from the band masses, the Born charges and the vibrations at Γ, with the response to a field in r²SCAN", "program": "dft", "known_error": "In our tests on six simple semiconductors and halides, the electrons' coupling lay within 20% of the value that follows from measurements in five (listed by Devreese, arXiv:cond-mat/0004497) and was half of it in CuCl (whose measured phonon we took from memory), and holes, edges of d or f bands and compounds of Pb, Bi or Po weren't tested."}, "notes": ["Spin–orbit coupling is left out. Where an edge is made of the levels of Se, other than s levels, it can change that carrier's mass severalfold, and the other values change with the mass.", "Masses are in electron masses, at the polar phonons' energy from each band edge, and α is the Fröhlich coupling. The model leaves out short-range forces, which can trap a carrier whatever its α.", "Here k is in the reciprocal vectors of the cell that is given.", "The remaining notes are on the crystal's structure and ground state.", "The gap in r²SCAN+rVV10 is typically 20 to 30% too narrow, by our tests."], "caution": "Some of these results are doubtful; see the notes after them.", "values": {"electron_frohlich_coupling": null, "electron_polaron_binding_meV": null, "electron_polaron_mass_m_e": null, "hole_frohlich_coupling": null, "hole_polaron_binding_meV": null, "hole_polaron_mass_m_e": null, "mean_longitudinal_polar_phonon_meV": 26}, "structure": {"origin_choice": 2, "cell": {"a": 6.506, "c": 12.989}, "sites": [["Ba", "8e", 0, 0.25, 0.1301], ["Se", "4a", 0, 0.75, 0.125], ["S", "4b", 0, 0.25, 0.375]], "relaxed_in": "r²SCAN+rVV10", "starting_structure": "a calculated one from the Alexandria database"}, "ground_state": {"method": "r²SCAN+rVV10", "program": "dft", "energy_above_hull_meV_per_atom": 7, "magnetic_order": "none"}, "notes_on_the_results": {"notes": ["ε∞ is 4.61 and ε₀ is 12.6, and 1/ε∞ − 1/ε₀, as a mean over directions, is 0.138. The longitudinal polar modes that screen most lie between 20 and 29 meV.", "Electrons, at Γ: the conductivity mass is 0.42, and α uses ⟨√m⟩² = 0.46. Summed over the polar modes, α is 2.14, and with a mean phonon of 26 meV the length √(ħ/2mω) is 17.7 Å. The polaron is bound by 57.7 meV, and its mass is 0.68. With the band's anisotropy, the coupling is taken to add to the polaron's mass as α = 2.38 would in a round band. By direction and band, the masses run from about 0.32 to 1.2 or more, so one mass stands for them only roughly. None of these numbers for the electrons counts as a value, since in r²SCAN+rVV10 another valley at the zone-boundary point k = (0, 0, 1), or a flat stretch of the band, lies within 0.05 eV of their edge, and the model leaves that out.", "Holes, at Γ: the conductivity mass is 0.80, and α uses ⟨√m⟩² = 0.92, over 3 bands. Summed over the polar modes, α is 3.02, and with a mean phonon of 26 meV the length √(ħ/2mω) is 12.6 Å. The polaron is bound by 82.6 meV, and its mass is 1.6. The bands' mixing, which is left out, would make the polaron heavier. By direction and band, the masses run from about 0.23 to 3.3 or more, so one mass stands for them only roughly. None of these numbers for the holes counts as a value, since in r²SCAN+rVV10 another valley at the zone-boundary point k = (0, 0, 1), or a flat stretch of the band, lies within 0.05 eV of their edge, and the model leaves that out."]}, "run_times": {"this_property": ["r²SCAN+rVV10 finite-difference Γ-point phonons with their ground state (8 atoms, 75 k-points): 46 s on 16 vCPUs (Intel Xeon).", "r²SCAN DFPT permittivity and Born charges with their ground state (8 atoms, 75 k-points, further k-points of its own for the field's response): 22 s on 16 vCPUs (AMD EPYC).", "r²SCAN+rVV10 single point with band energies, 3 runs (8 atoms, 32 k-points): from 10 s (bands at 3 k-points) to 35 s (bands at 49 k-points) on 4 vCPUs (Intel Xeon), summing to 58 s.", "Together these used 22 vCPU-minutes."]}}